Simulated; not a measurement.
{"formula": "Sr6PdAu3", "space_group": "P2_1/m", "property": "electric field gradients and quadrupole couplings", "method": {"name": "r²SCAN", "program": "our DFT code", "known_error": "These runs use's own PAW data, which differ from the ground state's."}, "notes": ["The gradients are for atoms at rest. Vzz is the tensor's principal value of largest size. A coupling is the size of eQVzz/h, for the isotope's tabulated quadrupole moment Q (Stone, IAEA, INDC(NDS)-0833, 2021). A site's number counts its element's sites in the structure's order.", "Spin–orbit coupling is left out, which can move the gradients at and beside Au. In our tests it moved some heavy elements' by next to nothing, and Bi's in Bi₂Se₃ by over half."], "values": {"sites": {"Sr1": {"Vzz_1e21_V_per_m2": 2.06, "asymmetry": 0.18, "isotope": "87Sr", "quadrupole_coupling_size_MHz": 15.2, "highest_NQR_line_MHz": 2.52}, "Sr2": {"Vzz_1e21_V_per_m2": -1.14, "asymmetry": 0.32, "isotope": "87Sr", "quadrupole_coupling_size_MHz": 8.43, "highest_NQR_line_MHz": 1.39}, "Sr3": {"Vzz_1e21_V_per_m2": 4.54, "asymmetry": 0.48, "isotope": "87Sr", "quadrupole_coupling_size_MHz": 33.5, "highest_NQR_line_MHz": 5.47}, "Sr4": {"Vzz_1e21_V_per_m2": 4.7, "asymmetry": 0.26, "isotope": "87Sr", "quadrupole_coupling_size_MHz": 34.6, "highest_NQR_line_MHz": 5.74}, "Sr5": {"Vzz_1e21_V_per_m2": -3.56, "asymmetry": 0.3, "isotope": "87Sr", "quadrupole_coupling_size_MHz": 26.2, "highest_NQR_line_MHz": 4.34}, "Sr6": {"Vzz_1e21_V_per_m2": 5.32, "asymmetry": 0.16, "isotope": "87Sr", "quadrupole_coupling_size_MHz": 39.3, "highest_NQR_line_MHz": 6.53}, "Pd": {"Vzz_1e21_V_per_m2": 5.83, "asymmetry": 0.53, "isotope": "105Pd", "quadrupole_coupling_size_MHz": 93.1, "highest_NQR_line_MHz": 26.6}, "Au1": {"Vzz_1e21_V_per_m2": -13.9, "asymmetry": 0.29, "Vzz_axis": "towards a neighbouring Pd", "isotope": "197Au", "quadrupole_coupling_size_MHz": 184, "highest_NQR_line_MHz": 93.4}, "Au2": {"Vzz_1e21_V_per_m2": 19.7, "asymmetry": 0.36, "Vzz_axis": "at 89° to its shortest bond (to Au)", "isotope": "197Au", "quadrupole_coupling_size_MHz": 261, "highest_NQR_line_MHz": 133}, "Au3": {"Vzz_1e21_V_per_m2": -13.9, "asymmetry": 0.28, "Vzz_axis": "at 54° to its shortest bond (to Sr)", "isotope": "197Au", "quadrupole_coupling_size_MHz": 184, "highest_NQR_line_MHz": 93.4}}}, "structure": {"cell": {"a": 11.748, "b": 4.415, "c": 14.286, "beta": 111.78}, "sites": [["Sr", "2e", 0.0184, 0.25, 0.3909], ["Sr", "2e", 0.0644, 0.25, 0.9068], ["Sr", "2e", 0.3996, 0.25, 0.5843], ["Sr", "2e", 0.6515, 0.25, 0.8974], ["Sr", "2e", 0.6611, 0.25, 0.201], ["Sr", "2e", 0.7436, 0.25, 0.677], ["Pd", "2e", 0.4205, 0.25, 0.2754], ["Au", "2e", 0.1593, 0.25, 0.1505], ["Au", "2e", 0.4106, 0.25, 0.9676], ["Au", "2e", 0.8053, 0.25, 0.4721]], "relaxed_in": "r²SCAN", "starting_structure": "a calculated one from the Alexandria database"}, "ground_state": {"method": "r²SCAN", "program": "our DFT code", "energy_above_hull_meV_per_atom": 58, "magnetic_order": "none"}, "notes_on_the_results": {"notes": ["By Löwdin's projections in our DFT code, Au1's d orbitals hold 9.70 electrons, and dxy + dx²−y² − (dxz + dyz)/2 − dz² is 0.00, with z along the axis of Vzz; Au2's d orbitals hold 9.71 electrons, and dxy + dx²−y² − (dxz + dyz)/2 − dz² is +0.01, with z along the axis of Vzz; Au3's d orbitals hold 9.68 electrons, and dxy + dx²−y² − (dxz + dyz)/2 − dz² is 0.00, with z along the axis of Vzz. These counts move charge from anions to cations, so they compare only between sites with like neighbours, and to about 0.03 electron. A positive imbalance makes Vzz more positive, but uneven p orbitals, which aren't counted, often outweigh it.", "The gradient at Pd is what is left of large parts that cancel. In our repeats of gradients over 0.3 × 10²¹ V/m² that passed our other checks, our DFT code's and VASP's sizes differed by over a quarter at 3 of 36 sites of Pd.", "The gradient at Au1, Au2 and Au3 is less sure than the known error says. Those of linear gold(I) were 11 to 38% too small, and those of square-planar gold(III) up to 1.9 mm/s off, most of all where the measured one is near zero.", "At Sr1, Sr2, Sr3, Sr4, Sr5, Sr6 and Pd, a coarser mesh of k-points may change the gradient by up to a quarter, or by 0.04 × 10²¹ V/m² where it is small."]}, "run_times": {"this_property": ["Our DFT code, r²SCAN single point with electric field gradients (20 atoms, 288 k-points): 2.0 min on 16 vCPUs (Intel Xeon).", "Our DFT code, r²SCAN single point with electric field gradients on a coarser k-mesh as a check (20 atoms, 144 k-points): 82 s on 4 vCPUs (Intel Xeon).", "Our DFT code, r²SCAN single point (20 atoms, 144 k-points): 64 s on 16 vCPUs (Intel Xeon).", "Together these used 55 vCPU-minutes."]}}